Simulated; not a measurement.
{"formula": "Au4Zn5", "space_group": "C2/m", "property": "Bader charges", "method": {"name": "r²SCAN, with Bader's analysis of the density", "program": "our DFT code", "known_error": "In our tests on over 100 crystals, our DFT code's and VASP's mean charges of an element differed by 0.01 e in the median, and by about 0.3 e at most, in perchlorates, where our DFT code's match a calculation with all the electrons."}, "notes": ["Sites are numbered by element in the order of the structure's list, and are given only where an element's atoms differ by 0.05 e or more.", "A Bader charge is not an oxidation state: in a salt it's usually smaller, and in an alloy it also counts how the atoms share the space.", "Our own script averages the atoms' charges, and gives any maximum of the density on a bond between two like atoms of a non-metal or metalloid to those atoms.", "Electrons between the atoms, as in an electride, count as an atom's unless the density has a maximum there.", "The values leave out spin–orbit coupling."], "structure": {"cell": {"a": 8.608, "b": 3.987, "c": 8.417, "beta": 104.58}, "sites": [["Au", "4i", 0.0298, 0, 0.3371], ["Au", "4i", 0.3411, 0, 0.1126], ["Zn", "2a", 0, 0, 0], ["Zn", "4i", 0.3205, 0, 0.779], ["Zn", "4i", 0.3436, 0, 0.4424]], "relaxed_in": "r²SCAN", "starting_structure": "a calculated one from the Alexandria database"}, "values": {"mean_charges_e": {"Au": -0.64, "Zn": 0.51}, "charges_of_unlike_sites_e": {"Au1": -0.69, "Au2": -0.58, "Zn1": 0.59, "Zn2": 0.53, "Zn3": 0.45}, "mean_basin_volumes_Å3": {"Au": 19.9, "Zn": 12.0}}, "ground_state": {"method": "r²SCAN", "program": "our DFT code", "energy_above_hull_meV_per_atom": 27, "magnetic_order": "none"}, "notes_on_the_results": {"notes": ["The remaining notes are on the crystal's structure and ground state.", "The crystal's relaxation began in space group P-1 with 9 atoms in the primitive cell, and ended within 0.03 Å of the higher symmetry of space group C2/m."]}, "run_times": {"this_property": ["Our DFT code, r²SCAN single point with Bader charges (9 atoms, 726 k-points): 26 s on 16 vCPUs (AMD EPYC)."]}}